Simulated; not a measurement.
{"formula": "La4Rh2Pd", "space_group": "I-42d", "property": "relaxed structure and formation energy", "method": {"name": "r²SCAN", "program": "dft", "known_error": "On alloys and other crystals with few anions or none in our tests, it missed measured formation enthalpies by 0.05 eV per atom and volumes by 1.5% on average. Its competing phases and elements may have used any of our builds. Put on one zero, their energies agreed within 0.13 meV per atom in nine of ten, but about one magnetic run in fifty ended in another state."}, "notes": ["A learned potential took the relaxation's first steps, and DFT finished it. No distortion of lower symmetry was looked for, except any that an order of spins or orbitals brings, so the crystal may be unstable against one.", "The hull is built from a list of measured and predicted phases of these elements, in the same method. Most of those were relaxed by a learned potential and then loosely by DFT, which in a few left the potential's cell as it was.", "In our tests the cohesive energies of 22 transition metals missed by 0.4 eV per atom on average, and a compound carries its elements' errors in proportion.", "The states at the Fermi level are averaged over about 0.1 eV.", "The formation energy is relative to double hcp La, fcc Rh and fcc Pd (ferromagnetic in r²SCAN, unlike the real metal; the moments lower that metal by about 10 meV per Pd atom).", "Our list of phases has no other structure of this formula, so none was compared."], "structure": {"cell": {"a": 9.144, "c": 8.906}, "sites": [["La", "16e", 0.0553, 0.193, 0.3273], ["Rh", "8d", 0.3686, 0.25, 0.125], ["Pd", "4a", 0, 0, 0]], "relaxed_in": "r²SCAN", "before_relaxation": {"source": "a calculated one from the Alexandria database", "space_group": "I-42d", "cell": {"a": 9.137, "c": 8.951}, "sites": [["La", "16e", 0.0577, 0.1905, 0.3242], ["Rh", "8d", 0.3699, 0.25, 0.125], ["Pd", "4a", 0, 0, 0]]}}, "values": {"formation_energy_eV_per_atom": -0.755, "energy_above_hull_meV_per_atom": 0, "cohesive_energy_eV_per_atom": 5.14, "band_gap_eV": 0.0, "states_at_fermi_level_per_eV_per_atom": 0.21, "unenhanced_sommerfeld_coefficient_mJ_per_K2_per_mol_of_atoms": 0.5, "density_g_per_cm3": 7.74, "volume_Å3_per_atom": 26.59, "magnetic_order": "none", "dimensions_of_bonding": 3, "is_polar": false, "nearest_neighbours_Å": {"La–Rh": 2.79, "La–Pd": 2.93}, "neighbours": {"La": "4 Rh (2 at 2.79 to 2.88 and 2 at 3.42 to 3.49 Å), 2 Pd at 2.93 and 3.45 Å and 7 La at 3.66 to 4.02 Å", "Rh": "8 La (4 at 2.79 to 2.88 and 4 at 3.42 to 3.49 Å)", "Pd": "8 La (4 at 2.93 and 4 at 3.45 Å)"}, "lowest_mixture_of_other_formulas": [{"formula": "La5Rh3", "space_group": "P-1", "share_of_atoms": 0.571, "formation_energy_eV_per_atom": -0.67, "structure_is_from": "Alexandria"}, {"formula": "La2RhPd", "space_group": "C2/m", "share_of_atoms": 0.286, "formation_energy_eV_per_atom": -0.835, "structure_is_by_analogy": true}, {"formula": "LaPd", "space_group": "Cmcm", "share_of_atoms": 0.143, "formation_energy_eV_per_atom": -0.844, "structure_is_from": "the Materials Project"}], "energy_above_that_mixture_meV_per_atom": -13}, "notes_on_the_results": {"notes": ["The relaxed crystal is itself among the listed phases, one from Alexandria.", "No lower state came from starting with parallel spins.", "Its electrons could fill whole bands, but these overlap the next by at least 0.91 eV."]}, "run_times": {"relaxation_and_ground_state": ["The learned potential PET-MAD, first guess at the structure, which DFT may not use (14 atoms): 10 s on 4 vCPUs (Intel Xeon).", "r²SCAN single point, 5 runs (14 atoms): from 20 s (5×5×5 k-mesh, light settings) to 51 s (256 k-points) on 4 vCPUs (AMD EPYC), summing to 2.8 min.", "r²SCAN relaxation (14 atoms, 5×5×5 k-mesh, 6 steps): 28 s on 16 vCPUs (AMD EPYC).", "r²SCAN single point with band energies (14 atoms, 5×5×5 k-mesh, bands at 66 k-points): 32 s on 16 vCPUs (AMD EPYC).", "Together these used 28 vCPU-minutes."]}}